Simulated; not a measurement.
{"what": "The least recoil energy that knocks O off a surface, as in sputtering and in the ion step of plasma atomic layer etching", "surface": "fluorinated monoclinic HfO₂(-111), with 18.3 F per nm²", "kick": "It's given to the O atom, along the outward normal.", "series": "Other records change the material, its ending, the modifier, its coverage, the kicked atoms or the angle.", "method": "Born–Oppenheimer molecular dynamics in plane-wave PAW DFT, with r²SCAN in VASP, a cutoff of 400 eV and no dipole correction. It has Γ alone, Gaussian smearing of 0.08 eV, whose free energy it follows, and the PAW files F, Hf_pv and O.", "search": "The kicked atoms are given one common velocity, and the rest start still, at 0 K. Velocity Verlet moves them on VASP's forces, with no thermostat and a time step that keeps each move under about 0.1 Å. As bonds stretch, the electrons are solved again from spin-polarised starts, and a lower state is taken. A trial near the threshold then goes back to about where that state became the lower. The energy that it still gains is added to the outward motion of the kicked atoms and their ligands. A trial ends once the leading atom has turned back, or has come clear, with whatever it carries, by 2.5 Å more than the covalent radii's sum and at least 4 Å, or by 0.8 Å less once it's over the whole slab and pulled by under 0.2 eV/Å. One that does neither in 1.6 ps or 700 steps, or that nears the slab's next image, counts as not leaving. One that is clear counts as leaving if it has energy to spare. That is its kinetic energy along the normal, less the binding that remains and the numerical drift of the total energy, of which a hot molecule, or one with atoms that weren't kicked, is charged only its rise's share. The binding comes from the slab and the fragment calculated apart, each neutral and as it stands. Kicks are tried until one that takes it off and one that doesn't lie within 6%. That assumes that a stronger kick never does less, which can fail where the atom runs into others or can take them with it. Where that seemed likely, a weaker kick was tried too.", "limits": "This is one site and one direction, and counts only the first flight. What leaves is taken to be neutral, and the electrons stay in their lowest state that was found. Their total spin is free to change, which a real flight may be too quick for, and would then cost more. There are no vibrations, which would spread the threshold, and no spin–orbit coupling, which would lower it for a heavy open-shell atom. It isn't the ion energy at which sputtering begins, since an ion passes on only part of its energy, and that has to be turned outwards.", "check_against_measurements": "Three thresholds in r²SCAN were checked against electron-beam damage. A threshold's largest part is the energy to free an atom, which was checked by 24 elements' cohesive energies, without zero-point or spin–orbit terms. In r²SCAN those are a mean of 0.36 eV (6%) off, and the differences between elements 0.51 eV (25%), of which 94% have the right sign. The three thresholds meet the marks that were set beforehand, and those differences miss theirs, of 20%. Neither check has a surface of this sort, so it's unchecked.", "slab": "Hf₃₆F₄₈O₄₈, over 131 Å². The slab was cut from the bulk crystal, with 3 trilayers, of which the lowest is held. Some of the top layer's O were each exchanged for two F, at places that were sought with the learned potential PET-MAD and ranked in r²SCAN+rVV10. That layer is an oxyfluoride, with about a quarter of the F below the surface. Its back has the same ending, which is held too. A search found a rearranged form of the unmodified surface that r²SCAN+rVV10 puts 1.99 eV a cell lower, which wasn't used. Its lattice is r²SCAN+rVV10's, from our DFT code. Its free atoms were relaxed in r²SCAN in VASP, to a largest force of 0.04 eV/Å.", "threshold_in_r²SCAN": {"eV": 11.1, "between_eV": [10.79, 11.38], "found": "as the middle of those two kicks, to within 2.7%", "the_O_leaves_just_above_it_as": "O", "ratio_to_the_frozen_removal_energy": 1.12}, "the_kicked_atoms": {"about": "In r²SCAN, before the kick. Bonds are judged by distance, up to 1.25 times the covalent radii's sum, but none is counted between a compound's cations, and only one for an H on a non-metal. Bader's charges scatter by about 0.1 e between like atoms.", "kicked_mass_Da": 16.0, "depth_of_the_O_under_the_highest_atom_Å": 1.84, "bonds_to_the_rest_Å": {"O–Hf": [1.96, 2.01, 2.14]}, "Bader_charges_e": {"the_kicked_O": -1.24, "mean_of_the_atoms_that_hold_it": {"Hf": 2.72}}, "the_slab's_gap_on_these_k_points_eV": 5.45}, "frozen_removal_energy": {"about": "The energy to take the kicked atoms far away with every atom frozen, theirs and the slab's, as single points on the r²SCAN structure. The slab and the free atoms are each neutral, and each the lowest that a few starting spins led to. The other methods start from r²SCAN's electronic states, and only rVV10 has long-range dispersion. Nothing relaxes, so it's more than a desorption energy.", "eV": {"r²SCAN": 9.9, "r²SCAN+rVV10": 10.01, "PBEsol": 10.17, "RPBE": 9.03, "HSE06": 9.54}, "the_methods": "agree that it costs energy", "spread_eV": 1.14, "spread_%_of_r²SCAN's": 11.5, "moments_in_r²SCAN_μB": {"free O": 2, "the slab that is left": 0.0}}, "trials_in_r²SCAN": [{"kick_eV": 10.79, "outcome": "the O turned back", "after_fs": 149, "steps_calculated": 69, "highest_rise_Å": 3.16, "gained_by_changes_of_spin_state_eV": 0.13, "drift_of_the_total_energy_%_of_the_kick": 1.0}, {"kick_eV": 11.38, "outcome": "O leaves", "after_fs": 75, "steps_calculated": 47, "highest_rise_Å": 3.73, "kinetic_energy_along_the_normal_eV": 0.54, "binding_that_remains_eV": 0.09, "spare_eV": 0.37, "gained_by_changes_of_spin_state_eV": 0.18, "drift_of_the_total_energy_%_of_the_kick": 0.7}, {"kick_eV": 14.16, "outcome": "O leaves", "after_fs": 43, "steps_calculated": 46, "highest_rise_Å": 3.71, "kinetic_energy_along_the_normal_eV": 3.63, "binding_that_remains_eV": 0.08, "spare_eV": 3.47, "gained_by_changes_of_spin_state_eV": 0.04, "drift_of_the_total_energy_%_of_the_kick": 0.5}], "least_energy_of_a_particle_that_could_give_the_kick": {"about": "By the kinematics of one elastic head-on collision, from the r²SCAN threshold. They hold only for one direct hit from behind the atom, as by an electron that has crossed a thin foil, and aren't thresholds for a plasma's ions.", "an_ion_eV": {"He": 17.3, "Ne": 11.2, "Ar": 13.6, "Kr": 20.6, "Xe": 28.6}, "an_electron_keV": 75.3}, "tests_of_the_method": {"The frozen removal energy in r²SCAN on a shifted 2×2 mesh": {"eV": 9.91, "difference_eV": 0.01, "difference_%": 0.1}}, "structure": {"about": "In Å, with atoms counted from 0.", "cell": [[11.87, 0.0, 0.0], [-4.945, 11.033, 0.0], [0.0, 0.0, 24.8]], "symbols": ["F", "F", "F", "F", "F", "F", "F", "F", "F", "F", "F", "F", "F", "F", "F", "F", "F", "F", "Hf", "Hf", "Hf", "O", "O", "O", "Hf", "Hf", "Hf", "Hf", "Hf", "Hf", "F", "F", "F", "Hf", "Hf", "Hf", "F", "F", "F", "O", "O", "O", "O", "O", "O", "O", "O", "O", "O", "O", "O", "O", "O", "O", "O", "O", "O", "Hf", "Hf", "Hf", "O", "O", "O", "Hf", "Hf", "Hf", "Hf", "Hf", "Hf", "O", "O", "O", "Hf", "Hf", "Hf", "O", "O", "O", "O", "O", "O", "O", "O", "O", "O", "O", "O", "O", "O", "O", "O", "O", "O", "F", "F", "F", "Hf", "Hf", "Hf", "F", "F", "F", "Hf", "Hf", "Hf", "Hf", "Hf", "Hf", "O", "O", "O", "Hf", "Hf", "Hf", "F", "F", "F", "F", "F", "F", "F", "F", "F", "F", "F", "F", "F", "F", "F", "F", "F", "F"], "positions": [[-1.868, 9.308, 2.0], [3.736, 5.632, 2.0], [9.338, 1.95, 2.002], [0.893, 5.012, 2.549], [6.496, 1.331, 2.55], [7.156, 8.689, 2.55], [2.478, 2.904, 2.79], [3.136, 10.257, 2.793], [8.741, 6.584, 2.793], [-0.059, 2.375, 2.91], [6.208, 6.051, 2.912], [0.603, 9.726, 2.913], [7.902, 3.656, 3.112], [2.297, 7.333, 3.113], [-3.308, 11.009, 3.113], [10.588, 0.273, 3.436], [4.982, 3.952, 3.436], [-0.624, 7.63, 3.437], [-1.566, 9.832, 3.786], [9.644, 2.478, 3.787], [4.039, 6.155, 3.787], [4.238, 0.622, 3.831], [-1.368, 4.301, 3.831], [4.898, 7.978, 3.832], [0.721, 3.875, 4.045], [6.986, 7.552, 4.046], [6.326, 0.195, 4.047], [3.796, 2.488, 4.232], [4.457, 9.844, 4.234], [-1.809, 6.166, 4.234], [2.743, 4.551, 4.499], [8.348, 0.873, 4.5], [-2.862, 8.229, 4.502], [1.144, 7.705, 4.713], [6.749, 4.027, 4.713], [0.484, 0.349, 4.714], [1.806, 2.053, 4.871], [8.072, 5.729, 4.874], [2.467, 9.407, 4.875], [5.873, 2.157, 4.941], [0.267, 5.835, 4.941], [6.533, 9.512, 4.942], [-0.677, 2.062, 5.205], [5.588, 5.74, 5.205], [-0.017, 9.419, 5.206], [8.494, 3.226, 5.455], [2.889, 6.904, 5.455], [-2.716, 10.583, 5.456], [4.469, 10.261, 6.17], [3.808, 2.905, 6.169], [-1.797, 6.584, 6.17], [6.596, 0.2, 6.484], [0.991, 3.877, 6.484], [7.257, 7.554, 6.485], [0.873, 7.608, 6.806], [0.213, 0.253, 6.807], [6.478, 3.93, 6.806], [5.502, 1.972, 7.085], [6.162, 9.327, 7.086], [-0.103, 5.65, 7.085], [4.214, 0.418, 7.277], [4.874, 7.773, 7.277], [-1.392, 4.096, 7.277], [0.363, 9.666, 7.291], [5.968, 5.988, 7.291], [-0.297, 2.311, 7.291], [-2.677, 10.824, 7.507], [2.928, 7.146, 7.507], [8.533, 3.468, 7.507], [-1.582, 9.04, 7.524], [9.629, 1.684, 7.524], [4.023, 5.362, 7.523], [8.345, 0.133, 7.71], [2.74, 3.81, 7.71], [-2.865, 7.488, 7.71], [2.419, 9.207, 7.982], [1.759, 1.852, 7.982], [8.024, 5.529, 7.982], [7.246, 1.907, 8.312], [-3.964, 9.262, 8.313], [1.641, 5.584, 8.313], [4.438, 2.87, 8.631], [5.097, 10.225, 8.632], [-1.168, 6.548, 8.632], [0.395, 9.901, 9.341], [-0.265, 2.545, 9.34], [6.0, 6.222, 9.34], [2.647, 0.048, 9.597], [8.912, 3.725, 9.597], [3.307, 7.403, 9.597], [3.025, 10.978, 9.847], [2.365, 3.623, 9.846], [-3.241, 7.301, 9.846], [0.177, 0.048, 9.953], [6.442, 3.725, 9.953], [0.837, 7.403, 9.952], [2.148, 9.115, 10.067], [7.753, 5.437, 10.066], [1.488, 1.76, 10.067], [5.505, 1.213, 10.33], [6.165, 8.568, 10.329], [-0.101, 4.891, 10.329], [4.446, 3.282, 10.566], [5.106, 10.638, 10.567], [-1.159, 6.96, 10.567], [-3.688, 9.247, 10.772], [7.522, 1.892, 10.773], [1.917, 5.57, 10.771], [9.608, 1.47, 10.954], [4.003, 5.148, 10.953], [-1.603, 8.826, 10.953], [-1.416, 3.291, 11.014], [4.85, 6.969, 11.014], [-0.756, 10.647, 11.014], [3.248, 1.825, 11.345], [-2.357, 5.503, 11.345], [3.908, 9.18, 11.345], [1.006, 9.496, 11.666], [0.347, 2.141, 11.666], [6.611, 5.818, 11.666], [-2.889, 10.723, 11.902], [8.322, 3.368, 11.902], [2.716, 7.045, 11.901], [5.754, 2.876, 12.011], [6.415, 10.23, 12.011], [0.149, 6.554, 12.01], [7.364, 0.771, 12.271], [8.024, 8.124, 12.269], [1.759, 4.448, 12.268], [5.161, 7.492, 12.792], [-1.102, 3.815, 12.791], [4.501, 0.137, 12.792]], "held_atoms": [0, 1, 2, 3, 4, 5, 6, 7, 8, 9, 10, 11, 12, 13, 14, 15, 16, 17, 18, 19, 20, 21, 22, 23, 24, 25, 26, 27, 28, 29, 30, 31, 32, 33, 34, 35, 36, 37, 38, 39, 40, 41, 42, 43, 44, 45, 46, 47], "kicked_atoms": [108], "direction_of_the_kick": [0, 0, 1], "moves_of_over_0.2_Å_by_the_end_of_the_trial_at_11.38_eV": {"O 108": [0.63, -0.61, 3.73], "Hf 111": [-0.04, -0.13, 0.14], "F 130": [0.12, 0.31, -0.11]}}, "run_times": ["r²SCAN relaxation in VASP (132 atoms): 915 s on 32 vCPUs (AMD EPYC).", "single point in VASP (r²SCAN), 6 runs (131 to 132 atoms): 212 to 710 s each on 32 vCPUs (AMD EPYC, Intel Xeon).", "single points of a free atom or molecule in VASP, in several spin states (r²SCAN) (1 atoms): 37 s on 16 vCPUs (AMD EPYC).", "a leg of a r²SCAN trajectory in VASP, 10 runs (132 atoms): 2,533 to 11,439 s each on 32 vCPUs (AMD EPYC, Intel Xeon).", "single points in VASP (r²SCAN, r²SCAN+rVV10, PBEsol, RPBE), 2 runs (131 to 132 atoms): 393 to 1,367 s each on 32 vCPUs (AMD EPYC).", "single points of a free atom or molecule in VASP, in several spin states (r²SCAN, r²SCAN+rVV10, PBEsol, RPBE) (1 atoms): 45 s on 16 vCPUs (AMD EPYC).", "r²SCAN single point in VASP, with Bader's charges by critic2 (132 atoms): 245 s on 32 vCPUs (AMD EPYC).", "single points in VASP (r²SCAN, HSE06), 2 runs (131 to 132 atoms): 1,082 to 1,683 s each on 32 vCPUs (AMD EPYC, Intel Xeon).", "single points of a free atom or molecule in VASP, in several spin states (r²SCAN, HSE06) (1 atoms): 55 s on 16 vCPUs (AMD EPYC)."]}